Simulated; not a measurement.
{"formula": "Cs2CdSn3Se8", "space_group": "P2_12_12_1", "property": "relaxed structure and ground state", "method": {"name": "r²SCAN", "program": "ABINIT 10.8.3", "in_general": "The crystal is relaxed with density functional theory in ABINIT, a plane-wave PAW code, using r²SCAN, a meta-GGA functional, with spin. DFT starts from a learned potential's guess (PET-MAD or PET-OMat) where that lies near the starting structure, and from the starting structure too where the guess goes far. A few collinear magnetic orders are tried wherever a moment survives, and the relaxation keeps the starting symmetry unless such an order lowers it. All this is at 0 K, for perfectly ordered crystals, without zero-point energy, spin–orbit coupling, a Hubbard U or long-range dispersion forces. ABINIT's PAW files are the JTH set, which was made with PBE."}, "values": {"volume_Å3_per_atom": 35.43, "density_g_per_cm3": 4.57, "formation_energy_eV_per_atom": -0.796, "band_gap_eV": 1.68, "least_direct_gap_eV": 1.7, "magnetic_order": "none"}, "structure": {"cell": {"a": 8.051, "b": 13.147, "c": 18.746}, "sites": [["Cs", "4a", 0.2463, 0.1942, 0.1569], ["Cs", "4a", 0.2502, 0.8735, 0.0516], ["Cd", "4a", 0.0195, 0.9988, 0.3474], ["Sn", "4a", 0.0112, 0.4777, 0.6529], ["Sn", "4a", 0.2342, 0.4323, 0.9844], ["Sn", "4a", 0.2351, 0.4476, 0.3218], ["Se", "4a", 0.0048, 0.1094, 0.9503], ["Se", "4a", 0.0087, 0.0999, 0.7384], ["Se", "4a", 0.0237, 0.8797, 0.2321], ["Se", "4a", 0.0305, 0.875, 0.4605], ["Se", "4a", 0.2331, 0.6284, 0.1568], ["Se", "4a", 0.2371, 0.6223, 0.9505], ["Se", "4a", 0.2377, 0.8644, 0.8511], ["Se", "4a", 0.2359, 0.6373, 0.3567]], "relaxed_in": "r²SCAN", "starting_structure": "a measured one from the Crystallography Open Database", "before_relaxation": {"space_group": "P2_12_12_1", "cell": {"a": 7.934, "b": 12.734, "c": 18.539}, "sites": [["Cs", "4a", 0.2448, 0.1832, 0.1571], ["Cs", "4a", 0.2498, 0.8736, 0.0512], ["Cd", "4a", 0.0209, 0.9972, 0.3468], ["Sn", "4a", 0.01, 0.4796, 0.6529], ["Sn", "4a", 0.2336, 0.427, 0.9847], ["Sn", "4a", 0.2373, 0.4468, 0.3217], ["Se", "4a", 0.0069, 0.115, 0.9499], ["Se", "4a", 0.0128, 0.1049, 0.7381], ["Se", "4a", 0.0255, 0.8781, 0.2302], ["Se", "4a", 0.0344, 0.8698, 0.4599], ["Se", "4a", 0.2333, 0.6292, 0.1587], ["Se", "4a", 0.2357, 0.6217, 0.9516], ["Se", "4a", 0.2375, 0.8613, 0.8516], ["Se", "4a", 0.241, 0.6423, 0.3559]]}}, "measured": ["Measured at an unlisted temperature: a = 7.934 Å, b = 12.734 Å and c = 18.539 Å (Morris et al., Chemistry of Materials, 2013; COD 4001813). The relaxed volume is 5.9% larger. In the measured cell, the relaxed fractional coordinates put every atom within 0.15 Å of its measured place. One Cs atom's nearest Cs in the measured crystal lies at 4.40 Å, and in the relaxed one those two lie 4.66 Å apart. Either the calculation or the measurement may be at fault, since published coordinates are often much less sure than the cell."], "notes_on_the_results": {"notes": ["Relaxed Cs₂CdSn₃Se₈: space group P2_12_12_1, 56 atoms in the primitive cell, 35.43 Å³ per atom, 4.57 g/cm³", "Neighbours: Cs1 has 11 Se at 3.72 to 4.72 Å [1 more Se at 5.28 Å]. Cs2 has 9 Se at 3.76 to 4.14 Å. Cd has 4 Se at 2.65 to 2.68 Å [CdSe₄ tetrahedron, angles 97 to 116°]. Sn1, Sn2 and Sn3 have 4 Se at 2.48 to 2.60 Å [SnSe₄ tetrahedron, angles 96 to 118°]. Se1 and Se6 have 2 Sn at 2.56 to 2.60 Å (84 to 100° apart) and 3 Cs at 3.81 to 4.47 Å. Se2 and Se8 have 2 Sn at 2.55 to 2.60 Å (84 to 98° apart) and 2 Cs at 3.96 to 4.24 Å. Se3 and Se7 have 1 Sn at 2.48 to 2.50 Å, 1 Cd at 2.66 to 2.67 Å (Sn–Se–Cd 96 to 101°) and 2 Cs at 3.72 to 3.87 Å. Se4 has 1 Sn at 2.49 Å, 1 Cd at 2.68 Å (Sn–Se–Cd 97°) and 3 Cs (1 at 3.93, 1 at 4.12 and 1 at 4.20 Å). Se5 has 1 Sn at 2.49 Å, 1 Cd at 2.65 Å (Sn–Se–Cd 106°) and 1 Cs at 3.78 Å. The shortest Sn–Sn distance is 3.44 Å and Cd–Sn 3.84 Å.", "Formation energy: −0.796 eV per atom, from bcc Cs (space group Im-3m), hcp Cd (space group P6_3/mmc), grey Sn (space group Fd-3m) and trigonal Se (space group P3_121).", "Magnetism: no moments survive from a start with parallel spins.", "Band gap (r²SCAN): 1.68 eV, indirect, from a point near k = (0, 0.22, 0) to Γ. At their nearest, the two edges' k-points lie 0.11 Å⁻¹ apart. The least direct gap is 1.70 eV, at Γ. Here k is in the reciprocal axes of the conventional cell."]}, "run_times": {"this_calculation": ["The learned potential PET-MAD, first guess at the structure, which DFT may not use (56 atoms): 19 s on 4 vCPUs (AMD EPYC).", "ABINIT, r²SCAN single point (56 atoms, 4 k-points, spin-polarised, light settings): 34 min on 32 vCPUs (AMD EPYC).", "The learned potential PET-OMat, finite-difference Hessian to precondition DFT's relaxation, 3 runs (56 atoms): 15 to 27 s each on 4 vCPUs, summing to 65 s.", "ABINIT, r²SCAN relaxation, 2 runs (56 atoms, 4 k-points): 2.0 h (3 steps) and 4.4 h (5 steps) on 16 vCPUs (AMD EPYC).", "ABINIT, r²SCAN relaxation (56 atoms, 12 k-points, 3 steps): 68 min on 32 vCPUs (AMD EPYC).", "ABINIT, r²SCAN single point with band energies (56 atoms, 6 k-points, bands at 61 k-points): 96 min on 32 vCPUs (AMD EPYC).", "Together these used 209 vCPU-hours."]}}